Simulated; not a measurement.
{"formula": "AgRuTeO6", "space_group": "P-31c", "property": "orbital make-up of the electronic states", "method": {"name": "r²SCAN, with Löwdin's projections of the states", "program": "our DFT code", "known_error": "In our tests on 61 crystals, our DFT code and VASP agreed within 0.05 eV on a centre and 1 point on a share nine times in ten, but another choice of orbitals often changes a share by 10 to 60% of itself, and typically moves a centre by 0.1 eV, or by 0.3 for an early metal's d and 0.7 for a metal's p."}, "notes": ["Our DFT code projects the states on free atoms' orbitals, made orthogonal by Löwdin's method, and our own script averages over energy, so counts and shares are approximate.", "A shell's centre is the mean energy of the middle 80% of its filled states, over all its element's atoms, and its marks are the means around their 10% and 90% points. Its count includes its share of the bonds, so a formally empty shell has one too.", "What a shell has below the lowest energy that is counted, as in the 2s bands of N, O and F, is left out, so its count can be short.", "Energies are from the valence-band top, and states are counted down to −12 eV, or −17 for Te 5s. A shell may have gaps between its marks, so its centre is a mean and needn't be a level. Weight in a distant band can pull a mark far out, and the centre too.", "The shares of the highest filled and the lowest empty state are means over any states that are degenerate with them. Those within 0.3 eV can differ, since a flatter band nearby can outweigh that state.", "The rest of the states lies in shells that aren't named, such as most elements' outer s, or in no orbital, as between the atoms. Most metals' empty p shells aren't projected on, so their neighbours' counts and shares take in part of that weight.", "These states are calculated without spin–orbit coupling, which would split Te 5p.", "The remaining notes are on the crystal's structure and ground state.", "The magnetic orders were compared without spin–orbit coupling, which is strong on Ru, and can change which is lowest.", "r²SCAN can choose the wrong magnetic order, or give one to a crystal that really has none."], "caution": "The crystal's structure or ground state is in some doubt; see the notes after the results.", "values": {"filled_shells": {"Ag 4d": {"electrons_per_atom": 9.8, "centre_eV": -1.56, "lower_mark_eV": -3.5, "upper_mark_eV": -0.4}, "Ru 4d": {"electrons_per_atom": 5.6, "centre_eV": -4.49, "lower_mark_eV": -7.4, "upper_mark_eV": -1.0}, "Te 5s": {"electrons_per_atom": 0.8, "centre_eV": -10.55, "lower_mark_eV": -10.9, "upper_mark_eV": -5.9}, "Te 5p": {"electrons_per_atom": 1.2, "centre_eV": -6.67, "lower_mark_eV": -7.6, "upper_mark_eV": -3.5}, "O 2p": {"electrons_per_atom": 4.9, "centre_eV": -4.02, "lower_mark_eV": -7.0, "upper_mark_eV": -1.6}}, "shares_within_0.3_eV_of_the_valence_band_top_percent": {"Ag 4d": 54, "O 2p": 34, "Ru 4d": 8, "Te 5p": 1, "the rest": 3}, "shares_within_0.3_eV_of_the_conduction_band_bottom_percent": {"Ru 4d": 58, "O 2p": 31, "Te 5s": 4, "Ag 4d": 3, "Te 5p": 1, "the rest": 3}, "shares_of_the_highest_filled_state_percent": {"Ag 4d": 51, "O 2p": 38, "Ru 4d": 7, "Te 5p": 1, "the rest": 2}, "shares_of_the_lowest_empty_state_percent": {"Ru 4d": 61, "O 2p": 30, "Te 5s": 4, "Te 5p": 1, "the rest": 4}}, "structure": {"cell": {"a": 5.192, "c": 10.003}, "sites": [["Ag", "2b", 0, 0, 0], ["Ru", "2c", "1/3", "2/3", 0.25], ["Te", "2d", "2/3", "1/3", 0.25], ["O", "12i", -0.0016, 0.372, 0.1432]], "relaxed_in": "r²SCAN", "starting_structure": "a calculated one from the Alexandria database"}, "ground_state": {"method": "r²SCAN", "program": "our DFT code", "energy_above_hull_meV_per_atom": 0, "magnetic_order": "antiferromagnetic"}, "notes_on_the_results": {"notes": ["The remaining notes are on the crystal's structure and ground state.", "A non-collinear magnetic order, of which none was calculated, is likely to be lower.", "In its magnetic order, a distortion shifts atoms by up to 0.02 Å, which is averaged out in the structure that is given.", "The ground state's band edges weren't searched for again with spin–orbit coupling, so its gap with that may be too wide.", "Without a U, the gap in r²SCAN of a compound with moments on an open d shell can be several times too narrow."]}, "run_times": {"this_property": ["Our DFT code, r²SCAN single point with density of states (36 atoms, 72 k-points, 462-point k-mesh for the density of states, spin-polarised): 2.2 min on 16 vCPUs (AMD EPYC)."]}}